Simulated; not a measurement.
{"formula": "Fr2SnS4", "space_group": "C2/m", "property": "electric field gradients and quadrupole couplings", "method": {"name": "r²SCAN+rVV10", "program": "dft", "known_error": "In our tests on 74 crystals, 83 quadrupole couplings of various elements lay typically 10% from the measured ones, and within 25% four times in five, though small ones can be far off."}, "notes": ["The gradients are for atoms at rest. Vzz is the tensor's principal value of largest size. A coupling is the size of eQVzz/h, for the isotope's tabulated quadrupole moment Q (Stone, IAEA, INDC(NDS)-0833, 2021). A site's number counts its element's sites in the structure's order.", "Spin–orbit coupling is left out, which can move the gradients at and beside Sn. In our tests it moved some heavy elements' by next to nothing, and Bi's in Bi₂Se₃ by over half.", "We haven't compared a gradient at Fr1 and Fr2 with measurement, so the known error doesn't cover it.", "The remaining notes are on the crystal's structure and ground state.", "Rough estimates, from structures that learned potentials relaxed, put some other structures of this formula higher, and DFT didn't calculate them.", "Nearly all the compounds of Fr from which the hull is built are copies of like elements' compounds, so a missing competing phase is likelier than usual.", "The gap in r²SCAN+rVV10 is typically 20 to 30% too narrow, by our tests."], "caution": "Some of these results are doubtful; see the notes after them.", "structure": {"cell": {"a": 15.263, "b": 7.529, "c": 10.104, "beta": 122.44}, "sites": [["Fr", "4i", 0.0832, 0, 0.3499], ["Fr", "4i", 0.3363, 0, 0.209], ["Sn", "4i", 0.341, 0, 0.7928], ["S", "4i", 0.1787, 0, 0.764], ["S", "4i", 0.3752, 0, 0.5946], ["S", "8j", 0.0755, 0.2453, 0.0242]], "relaxed_in": "r²SCAN+rVV10", "starting_structure": "a guess, made by putting other elements into another crystal's structure, with its cell estimated from like compounds, by learned potentials and a fit to DFT's volumes"}, "values": {"sites": {"Fr1": {"Vzz_1e21_V_per_m2": 5.66, "asymmetry": 0.9}, "Fr2": {"Vzz_1e21_V_per_m2": -4.16, "asymmetry": 0.63}, "Sn": {"Vzz_1e21_V_per_m2": -17.2, "asymmetry": 0.34}, "S1": {"Vzz_1e21_V_per_m2": 15.8, "asymmetry": 0.09, "Vzz_axis": "along a (towards a neighbouring Sn)", "isotope": "33S", "quadrupole_coupling_size_MHz": 26.5, "highest_NQR_line_MHz": 13.3}, "S2": {"Vzz_1e21_V_per_m2": 17.3, "asymmetry": 0.03, "Vzz_axis": "towards a neighbouring Sn", "isotope": "33S", "quadrupole_coupling_size_MHz": 29.1, "highest_NQR_line_MHz": 14.6}, "S3": {"Vzz_1e21_V_per_m2": 23.8, "asymmetry": 0.77, "Vzz_axis": "towards a neighbouring S", "isotope": "33S", "quadrupole_coupling_size_MHz": 40.0, "highest_NQR_line_MHz": 21.9}}}, "ground_state": {"method": "r²SCAN+rVV10", "program": "dft", "energy_above_hull_meV_per_atom": 16, "magnetic_order": "none"}, "notes_on_the_results": {"notes": ["By Löwdin's projections, S1's p orbital along the axis of Vzz holds 1.34 electrons, and the two across it 1.81 each on average; S2's p orbital along the axis of Vzz holds 1.32 electrons, and the two across it 1.81 each on average; S3's p orbital along the axis of Vzz holds 1.05 electrons, and the two across it 1.71 each on average. These counts move charge from anions to cations, so they compare only between sites with like neighbours, and to about 0.03 electron. In our tests such counts followed large changes of a gradient, but not always those of about 10%.", "Where the asymmetry is near 1, Vzz's sign and axis say little."]}, "run_times": {"this_property": ["r²SCAN+rVV10 single point with electric field gradients (14 atoms, 96 k-points): 18 s on 16 vCPUs (Intel Xeon).", "r²SCAN+rVV10 single point (14 atoms, 96 k-points): 15 s on 16 vCPUs (AMD EPYC).", "Together these used 8.8 vCPU-minutes."]}}